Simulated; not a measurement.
{"material": "amorphous Al₅₈Si₄₂ oxynitride with 27% N", "family": "silicate, aluminate and oxynitride glasses", "design": {"Al": 58, "Mg": 0, "Sr": 0, "La": 0, "Y": 0, "Sc": 0, "Ta": 0, "Ti": 0, "nitrogen": 27}, "nominal_atomic_percent": {"Al": 23.14, "Si": 16.76, "O": 43.88, "N": 16.23}, "method": "A learned potential (a NEP fitted to r²SCAN) cooled 16 melts of about 401 atoms from 3701 K at 7 K/ps in LAMMPS. Anions were kept from pairing in the melts, and any percentage of N in the name is of the anions. The densities and neighbours are the potential's, at 300 K, over the 16 that stayed amorphous. The mean coordination counts the anions around a cation, which lie within 2.4 Å of Al and 2.1 Å of Si, or 0.1 Å more for nitrogen. The neighbours are counted in the same way. The rest are means over small cells, which the potential quenched faster. r²SCAN in the DFT code relaxed the atoms without spin, in a cell whose volume the potential had set, and HSE06 was run on the result. A gap lies between a cell's highest filled and lowest empty levels at Γ, so tail and defect states count. The formation energy is from the elements' crystals and O₂ and N₂ molecules, with no correction. The quench is many orders of magnitude faster than any real melt's, and the glass has no hydrogen or pores, so a deposited film may be denser or lighter. This composition may crystallise, unmix or lose nitrogen when it is really melted.", "check_against_measurements": {"summary": "This method's density was compared with 56 measurements on bulk silicate, aluminate and oxynitride glasses, of which 23 were new after the potential's last refit. It was 4% low on average and 11% low at worst, in the only glass with Ta, and a change between two glasses was off by 3.7% (root mean square). Only one glass had Ti, and every one with nitrogen also had Mg, Sr, Sc, Y or La. The number density is the same quantity over the known mean mass, so it has the same errors. No deposited film was compared, and nor was any gap, formation energy or coordination number.", "properties": {"density": {"bar": "met", "least_change_taken_as_resolved": "8%"}, "number density": {"bar": "met", "least_change_taken_as_resolved": "8%"}}}, "density_g_per_cm3": {"mean": 2.809, "standard_error": 0.011}, "atoms_per_nm3": {"mean": 83.57, "standard_error": 0.313}, "mean_coordination": {"mean": 4.185, "standard_error": 0.009}, "formation_energy_ev_per_atom": {"mean": -2.46, "standard_error": 0.005}, "r2scan_gap_ev": {"mean": 3.441, "standard_error": 0.102}, "hse06_gap_ev": {"mean": 4.368, "standard_error": 0.104}, "each_glass_density_g_per_cm3": [2.757, 2.87, 2.865, 2.778, 2.827, 2.843, 2.787, 2.836, 2.709, 2.817, 2.816, 2.785, 2.777, 2.805, 2.833, 2.842], "neighbours": {"Al": {"O": {"number": 3.269, "distance_angstrom": 1.831}, "N": {"number": 1.044, "distance_angstrom": 1.899}}, "Si": {"O": {"number": 2.313, "distance_angstrom": 1.653}, "N": {"number": 1.695, "distance_angstrom": 1.726}}}, "small_cells": {"asked": 6, "relaxed": 6, "with_hse06": 6, "whose_relaxation_ended_early": 0, "with_crystalline_order": 0}, "run_times": ["a learned potential's quench at 7 K/ps in LAMMPS, 4 melts to a run, 4 runs (401 atoms): 4,614 to 4,671 s each on 4 vCPUs (AMD EPYC).", "a learned potential's quench of 6 small cells in LAMMPS (80 atoms): 242 s on 4 vCPUs (AMD EPYC).", "r²SCAN relaxation, 6 runs (78 to 83 atoms): 25 to 58 s each on 16 vCPUs (AMD EPYC, Intel Xeon).", "r²SCAN single point, 6 runs (78 to 83 atoms): 6 to 16 s each on 16 vCPUs (AMD EPYC, Intel Xeon).", "HSE06 single point, 6 runs (78 to 83 atoms): 23 to 99 s each on 16 vCPUs (AMD EPYC, Intel Xeon)."]}